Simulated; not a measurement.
{"step": "Ir(cod)(Cp)* + O* → Ir(cyclo[CCH2CH2CHCHCH2CH2CH])(Cp)* + OH*", "abbreviations": {"cod": "1,5-cyclooctadiene, C8H12", "Cp": "cyclopentadienyl, C5H5"}, "face": "Ir(211)", "about": "Part of a network of reactions for the thermal atomic layer deposition of Ir on itself. The slab was cut from the crystal at rev-vdW-DF2's lattice (a = 3.859 Å), and is 8.5 Å thick, with its lowest 50% of atoms held. It has (111) terraces three atoms wide, between (100) steps. In rev-vdW-DF2's tests of this slab with Cl, CO and an adatom, a finer k-mesh than the energies' moved an energy of adsorption by up to 0.008 eV (0.4%), a wider cell (where the site was the same) by 0.009 eV (0.5%), and more held layers by 0.02 eV (1.2%), where the percentages are of those energies' mean size.", "method": "Plane-wave PAW DFT in our DFT code. rev-vdW-DF2 made the structures and vibrations, from starts that learned potentials proposed, and r²SCAN+rVV10, optB88-vdW and RPBE are single points on those structures. optB88-vdW is close kin to rev-vdW-DF2, so their agreement shows little, and RPBE has no dispersion, so it binds large fragments too weakly. A star marks what is adsorbed. Each fragment is alone in its cell on a clean face, where a film that grows is crowded and rough. Energies are electronic, with no zero-point energy unless they say so. The slab is Ir120, with its lowest 60 atoms held, in a cell of 1.82 nm² by 27.5 Å, with a dipole correction. Its k-mesh is 2×2 shifted for structures and 2×2 shifted for energies, which are extrapolated from a Gaussian smearing of 0.2 eV. Each energy had a search for lower electronic states. rev-vdW-DF2's also tested for a magnet, and the other methods have spin only where it found one. Wavenumbers are with the slab held still, so by the reduced mass the stretch of a bond to one of its atoms is too low, by up to about half where that atom is much the lighter. Reactants and products are each at their lowest found, and apart, from runs that aren't among those timed here. For a metal complex that any cycle doses, a whole silane, H2, O2, O3 and N2O, that is only among the forms in which it lands from the gas. Atoms count as bonded within 1.22 times the sum of their covalent radii plus 0.1 Å, and hollows of different stacking aren't told apart.", "search": "The learned potential PET-MAD began 54 scans and 120 guesses with the bonds half made, and refined the lowest, which it also tried at 72 other places. Another learned potential climbed from 32 copies of the lowest tops. A second search began from a low pose of Ir(cod)(Cp)* that DFT had relaxed. DFT tried 2 of the lowest paths, and a lower one may exist. Moves between sites and conformers are taken to be faster than the step. One calculator jumped between all these structures, which is the likely cause of any warning on its trajectory's energy. This is a second and harder search, whose top is given in place of the first one's.", "known_errors": ["Against 15 barriers of small molecules on Ru, Rh, Ir and NiAl, derived from measurements (three are those of functionals that match molecular beams, one of them RPBE), the mean absolute error was 0.41 eV (46% of the mean size) in rev-vdW-DF2, 0.50 (55%) in r²SCAN+rVV10, 0.35 (39%) in optB88-vdW and 0.16 (18%) in RPBE. On average rev-vdW-DF2 put the 7 from the gas 0.56 eV (77%) too low, the 5 splittings on the surface 0.29 eV (31%) too low and the 3 recombinations 0.28 eV (22%) too high. In rev-vdW-DF2, 29 differences between them of over 0.2 eV (0.87 on average) were 58% off, and 86% had the right sign. So rev-vdW-DF2 missed our pass mark (0.2 eV and 25%, with differences under 50% off and 85% right in sign). RPBE met it. Trends between faces are barely tested. No measured case had a halogen, a precursor or a large ligand, or was on Mo or a silicide.", "In all 26 whole reactions that were checked against tabulated enthalpies (of metal halides, carbonyls and RuO₄), all four methods put the way from the gaseous precursor to the film too far uphill, by a mean 1.6 to 1.9 eV a molecule (47% to 57% of the mean size). Their spread doesn't show this error, and how it's shared among the steps is unknown.", "A random 162 steps were searched again on PET-MAD alone, about three times as hard and from another seed. In rev-vdW-DF2 its top was over 0.1 eV lower (about 14% of a typical barrier) in 24, and that much higher in 11. Only 10 of the lower ones were converged saddles that lead to the products, and those were at most 0.5 eV lower.", "As a test of the program alone, VASP made r²SCAN+rVV10 single points on the same structures for 1099 steps of smaller fragments without spin. Its barriers differed from our DFT code's by a mean 0.004 eV (0.6% of their mean size), and by at most 0.03."], "outcome": "The top is a saddle that was converged on DFT's forces, with a negative curvature along its mode. DFT relaxations from its two sides gave the structures before and after it. Those could stop at 0.05 eV/Å, so either may be a shelf and no true minimum.", "top_above_the_reactants_eV": {"rev-vdW-DF2": 0.98, "r²SCAN+rVV10": 1.01, "optB88-vdW": 1.1, "RPBE": 1.25, "range": "0.27 eV, 25% of their mean size (0.12 eV without RPBE)"}, "reaction_energy_eV": {"rev-vdW-DF2": -1.43, "r²SCAN+rVV10": -1.65, "optB88-vdW": -1.4, "RPBE": -1.71, "range": "0.31 eV, 20% of their mean size (0.25 eV without RPBE)", "signs": "agree"}, "rates": {"about": "By transition-state theory, at kT/h over the highest in free energy of the top and the two sides, with no tunnelling, diffusion or count of equivalent paths. Where two fragments meet, a constant is per site, and is to be multiplied by both coverages. The adsorbate's atoms vibrate harmonically on a rigid slab, with imaginary modes and those under 50 cm⁻¹ raised to that, which understates the entropy of what is loosely bound.", "°C": [200, 300, 400], "forward": {"rev-vdW-DF2_zero_point_change_to_the_top_eV": -0.23, "rev-vdW-DF2_prefactor_over_the_top_at_300_°C_per_s": "2.8e+12", "log10_rate_constant_per_s": {"rev-vdW-DF2": [4.4, 5.9, 6.9], "r²SCAN+rVV10": [4.1, 5.6, 6.6], "optB88-vdW": [3.1, 4.8, 6.0], "RPBE": [1.5, 3.4, 4.8], "range": [2.9, 2.5, 2.1], "range_without_RPBE": [1.3, 1.1, 0.9]}}, "backward": {"rev-vdW-DF2_zero_point_change_to_the_top_eV": -0.22, "rev-vdW-DF2_prefactor_over_the_top_at_300_°C_per_s": "4.1e+11", "log10_rate_constant_per_s": {"rev-vdW-DF2": [-11.7, -7.7, -4.8], "r²SCAN+rVV10": [-14.4, -9.9, -6.7], "optB88-vdW": [-12.7, -8.5, -5.5], "RPBE": [-17.6, -12.5, -9.0], "range": [5.9, 4.8, 4.2], "range_without_RPBE": [2.7, 2.2, 1.9]}}}, "in_rev-vdW-DF2": {"apart": {"Ir(cod)(Cp)*": "Ir to 5 Ir; C to 1 Ir (×5)", "O*": "O to 2 Ir", "Ir(cyclo[CCH2CH2CHCHCH2CH2CH])(Cp)*": "Ir to 5 Ir; C to 1 Ir (×8)", "OH*": "O to 2 Ir"}, "along_the_path": {"before": {"eV_against_the_top_on_the_structures_mesh": -0.63, "parting_C14–H15_Å": 1.1, "forming_H15–O32_Å": 2.13, "bonded": "Ir to 5 Ir; C to 1 Ir (×6); H to 1 Ir (×2); O to 2 Ir"}, "top": {"eV_against_the_top_on_the_structures_mesh": 0.0, "parting_C14–H15_Å": 1.34, "forming_H15–O32_Å": 1.29, "bonded": "Ir to 5 Ir; C to 1 Ir (×6); H to 1 Ir; O to 2 Ir"}, "after": {"eV_against_the_top_on_the_structures_mesh": -0.88, "parting_C14–H15_Å": 2.76, "forming_H15–O32_Å": 0.98, "bonded": "Ir to 5 Ir; C to 1 Ir (×6); O to 2 Ir"}}, "at_the_top": {"bonds_to_the_slab_Å": {"Ir1–Ir(s)": [2.68, 2.72, 2.73, 2.77, 2.81], "C2–Ir(s)": [2.25], "H3–Ir(s)": [1.89], "C14–Ir(s)": [2.1], "C22–Ir(s)": [2.07], "C24–Ir(s)": [2.2], "C28–Ir(s)": [2.15], "C30–Ir(s)": [2.22], "O32–Ir(s)": [2.02, 2.03]}, "own_bonds_Å": {"Ir1–C2": 2.25, "C2–H3": 1.19, "Ir1–C4": 2.16, "C2–C4": 1.45, "C4–C6": 1.52, "C6–C9": 1.54, "Ir1–C12": 2.22, "C9–C12": 1.53, "C12–C14": 1.48, "C14–H15": 1.34, "C14–C16": 1.51, "C2–C19": 1.52, "C16–C19": 1.55, "C22–C24": 1.49, "Ir1–C26": 2.14, "C24–C26": 1.51, "C26–C28": 1.53, "C22–C30": 1.5, "C28–C30": 1.5}, "bader_charge_e": -0.81, "bader_charges_e": {"Ir1": 0.33, "C2": -0.18, "C4": -0.07, "C6": 0.05, "C9": 0.05, "C12": -0.11, "C14": -0.25, "C16": 0.04, "C19": 0.03, "C22": -0.11, "C24": -0.09, "C26": -0.08, "C28": -0.09, "C30": -0.08, "O32": -0.83}, "work_function_eV": {"clean": 5.53, "with_it": 4.51}, "d_band_centre_of_the_bonded_atoms_when_clean_eV": -2.1, "largest_move_of_a_slab_atom_Å": 0.19, "wavenumbers_cm-1": "1460i 94 101 117 130 142 159 184 206 229 239 254 261 269 285 310 325 351 356 371 393 443 451 488 526 573 588 591 623 641 684 720 726 751 778 800 822 840 853 856 873 901 910 916 924 929 947 969 988 995 998 1018 1020 1037 1057 1087 1094 1132 1144 1170 1176 1182 1191 1197 1207 1220 1225 1247 1250 1256 1261 1267 1297 1309 1324 1333 1365 1413 1433 1448 2096 2510 2820 2892 2916 2919 2928 2930 2940 2947 2951 2956 2964 2983 2984 3046", "structure_Å": "Ir1 0.00 0.00 0.92; C2 -0.81 -1.80 2.00; H3 -1.95 -2.09 1.91; C4 -0.72 -0.63 2.86; H5 -1.67 -0.14 3.07; C6 0.28 -0.61 4.00; H7 -0.04 0.13 4.75; H8 0.26 -1.59 4.52; C9 1.70 -0.28 3.50; H10 2.47 -0.86 4.05; H11 1.92 0.78 3.71; C12 1.88 -0.49 2.00; H13 2.63 0.24 1.65; C14 2.18 -1.84 1.48; H15 3.51 -1.85 1.71; C16 1.56 -2.97 2.27; H17 1.94 -3.94 1.91; H18 1.90 -2.87 3.31; C19 0.01 -3.04 2.26; H20 -0.33 -3.49 3.21; H21 -0.25 -3.82 1.48; C22 -1.84 3.64 1.57; H23 -2.30 4.23 2.38; C24 -1.62 2.19 1.81; H25 -2.21 1.76 2.63; C26 -0.13 1.93 1.84; H27 0.23 1.79 2.87; C28 0.55 3.18 1.26; H29 1.32 3.57 1.94; C30 -0.55 4.17 1.01; H31 -0.33 5.22 1.28; O32 4.78 -1.68 1.55; Ir(s) -0.26 1.46 -1.38; Ir(s) 0.30 -1.24 -1.43; Ir(s) 2.17 0.60 -0.70; Ir(s) -2.47 1.08 0.11; Ir(s) -1.95 -1.69 0.07; Ir(s) 2.65 -2.10 -0.55; Ir(s) -3.16 3.68 -0.01; Ir(s) 1.62 3.23 -0.60; Ir(s) -0.81 4.17 -1.19; Ir(s) 4.65 -0.32 0.05; Ir(s) 5.15 -3.01 0.07"}}, "notes": ["Whatever has over nine atoms other than H is in a wider cell than the rest. Each energy is taken against its own cell's clean slab."], "doubts": ["Some of these results are doubtful; see the notes after them."], "notes_on_the_results": {"doubts": ["Ir(cod)(Cp)* has a ring that lies on the slab, and holds its Ir by only one carbon, so it's well on the way to splitting.", "Ir(cyclo[CCH2CH2CHCHCH2CH2CH])(Cp)* has a ring that lies on the slab, and holds its Ir by only one carbon, so it's well on the way to splitting."]}, "run_times": ["a search for a fragment's poses with the learned potential PET-MAD (151 atoms): 9,591 s on 16 vCPUs (Intel Xeon Platinum 8488C).", "a search for a step's saddles with the learned potential PET-MAD, 2 runs (152 atoms): 4,582 to 9,003 s each on 16 vCPUs (AMD EPYC, AMD EPYC 9755).", "rev-vdW-DF2 search for a saddle and its ends in our DFT code, with the learned potential PET-MAD choosing the steps, 2 runs (152 atoms): 1,330 to 4,311 s each on 16 vCPUs (AMD EPYC, AMD EPYC 9755).", "rev-vdW-DF2 relaxation of a slab in our DFT code (120 atoms): 117 s on 16 vCPUs (AMD EPYC).", "rev-vdW-DF2 single point on a slab in our DFT code, with a search for lower electronic states, 3 runs (120 to 152 atoms): 104 to 699 s each on 16 vCPUs (AMD EPYC).", "r²SCAN+rVV10 single point on a slab in our DFT code, with a search for lower electronic states, 2 runs (120 to 152 atoms): 279 to 311 s each on 16 vCPUs (AMD EPYC).", "optB88-vdW single point on a slab in our DFT code, with a search for lower electronic states, 2 runs (120 to 152 atoms): 108 to 120 s each on 16 vCPUs (AMD EPYC).", "RPBE single point on a slab in our DFT code, with a search for lower electronic states, 2 runs (120 to 152 atoms): 76 to 79 s each on 16 vCPUs (AMD EPYC).", "searches for saddles and their ends with a learned potential, and not DFT (152 atoms): 25 s on one shared H100.", "rev-vdW-DF2 force constants of an adsorbate by finite differences in our DFT code, 6 runs (152 atoms): 1,353 to 2,495 s each on 16 vCPUs (AMD EPYC, Intel Xeon)."]}